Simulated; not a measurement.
{"formula": "AgScSe2", "space_group": "P-3m1", "property": "point defect", "of": {"defect": "interstitial H"}, "method": {"name": "DD-RSH-CAM supercell at one k-point, with the atoms held where r²SCAN left them after a search in PBEsol, and corrected for its size", "program": "VASP 6.6.1, with our DFT code for the band gap and the permittivities, our DFT code for the step to the valence-band top, and pydefect 0.10.1 for the correction", "known_error": "Hydrogen's levels were 0.13 eV from measured ones on average in eight semiconductors. Any check of this hybrid's levels against measurement, here or in the notes, used r²SCAN's step from the supercell's highest filled level to the valence-band top. None was repeated with the hybrid's own step, which is used here. That step is calculated in our DFT code, and is taken to be the same in VASP."}, "notes": ["Charges from +1 to −3 were calculated, in a supercell of 48 atoms whose images lie 10.2 Å apart. There, at one mean-value k-point, away from Γ, VASP relaxed 16 defect structures with PBEsol, and then, with r²SCAN, the best at each charge that the defect held. A relaxation stops, often at its first step in the second functional, once it is predicted to gain under 4 meV more in the first or 8 meV in the second, and that gain is counted. One that runs out of steps may have up to 50 meV left. The size correction (after Kumagai and Oba) uses a static permittivity of 16 to 27 by axis.", "Only its likeliest places were calculated, so a lower one may have been missed. Only the nearest neighbours are listed, so longer bonds may be left out.", "The remaining notes are on the crystal's structure and ground state.", "r²SCAN puts Cu's and Ag's filled d levels too high, so such a compound's gap is typically 0.6 to 1.1 eV too narrow, and can close."], "values": {"host_band_gap_eV": 1.71, "stable_charges": [1, -1], "transition_levels": [{"charges": "+1/-1", "above_valence_band_eV": 0.94, "below_conduction_band_eV": 0.77}]}, "structure": {"cell": {"a": 3.896, "c": 6.627}, "sites": [["Ag", "1a", 0, 0, 0], ["Sc", "1b", 0, 0, 0.5], ["Se", "2d", "1/3", "2/3", 0.2683]], "relaxed_in": "r²SCAN", "starting_structure": "a calculated one from the Materials Project"}, "ground_state": {"method": "r²SCAN", "program": "our DFT code", "energy_above_hull_meV_per_atom": 0, "magnetic_order": "none"}, "notes_on_the_results": {"notes": ["VASP then ran DD-RSH-CAM on four of the defect's structures and on the perfect cell, with the atoms held. Those are the states that were stable in r²SCAN or might become so, and the hybrid hasn't tested any other charge. The valence-band top is the perfect cell's highest level, moved by DD-RSH-CAM's own step from its k-point to the true top, and the gap of 1.7 eV is DD-RSH-CAM's by our DFT code. The step from the perfect cell's highest filled level to the valence-band top is 0.48 eV, by two DD-RSH-CAM runs in our DFT code on r²SCAN's structures: the perfect supercell at its one k-point, and the crystal's own cell on a k-mesh. Having only one k-point shifts that level, usually downwards through the exact exchange, and counting the step from it cancels that error. DD-RSH-CAM's share of exact exchange falls from 100% at short range to 10% at long range, which is the inverse of the crystal's electronic permittivity, and is half way between at 0.4 Å.", "As the Fermi level rises through the gap, the defect's charge goes from +1 to −1. (+1/−1) lies 0.94 eV above the valence-band top and 0.77 eV below the conduction-band bottom. It takes more than one electron at once (negative U), and there the charge 0 lies 0.65 eV higher.", "Counting from the valence-band top, the study from r²SCAN's energies, in HSE06's gap of 1.5 eV, has (+1/−1) at 0.74 eV. That puts (+1/−1) 0.77 eV below HSE06's conduction-band bottom.", "At a charge of +1, it has 1 Se at 1.53 Å. At a charge of −1, it has 3 Sc at 2.07 Å and 1 Se at 2.48 Å."]}, "run_times": {"this_property": ["Our DFT code, r²SCAN DFPT permittivity and Born charges with their ground state (4 atoms, 196 k-points, 726-point k-mesh for the density and further k-points of its own for the field's response): 62 s on 4 vCPUs (AMD EPYC).", "Our DFT code, RPA@r²SCAN dielectric matrix at one q-point with its ground state (4 atoms, 9 k-points, 782 empty bands, 150 eV screening cutoff): 9 s on 4 vCPUs (AMD EPYC).", "Our DFT code, DD-RSH-CAM single point (4 atoms, 196 k-points): 15 s on 16 vCPUs (AMD EPYC).", "Our DFT code, DD-RSH-CAM's screened stand-in single point with band energies (4 atoms, 196 k-points, bands at 3 k-points): 43 s on 16 vCPUs (AMD EPYC).", "Our DFT code, r²SCAN single point (4 atoms, 144 k-points): 5 s on 4 vCPUs (AMD EPYC).", "Our DFT code, HSE06 single point with band energies (4 atoms, 196 k-points, bands at 3 k-points): 34 s on 16 vCPUs (AMD EPYC).", "Our DFT code, r²SCAN single point with band energies (4 atoms, 243 k-points, bands at 4 k-points): 5 s on 4 vCPUs (AMD EPYC).", "Our DFT code, r²SCAN DFPT Γ-point phonons, permittivity and Born charges with their ground state (4 atoms, 196 k-points, 405-point k-mesh for the density and further k-points of its own for the field's response): 72 s on 4 vCPUs (AMD EPYC).", "pydefect, finite-size charge corrections, 20 runs: 2 to 3 s each on 4 vCPUs (AMD EPYC), summing to 50 s.", "Our DFT code, DD-RSH-CAM single point of the perfect supercell for the step to the valence-band top (48 atoms, 1 k-point): 29 s on 16 vCPUs (Intel Xeon).", "Our DFT code, DD-RSH-CAM single point with band edges for the step to the valence-band top (4 atoms, 256 k-points): 9 s on 16 vCPUs (Intel Xeon).", "Its runs, timed or not, include those on the perfect crystal, and the semilocal search for the defect's structures."]}}